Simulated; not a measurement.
{"formula": "V3Mn5", "space_group": "Cmmm", "property": "magnetic moments under pressure", "method": {"name": "r²SCAN, from cells of slightly less and more volume with the shape and atoms relaxed, at 0 K", "program": "dft", "known_error": "In our tests of r²SCAN on three strongly magnetic metals, the net moment's fall with pressure was within 12% of the measured one in two of them, but three times too small in YFe₂, and in 29 crystals whose d ln m/d ln V was 1 or more, another meta-GGA found no magnetic order in half, and typically differed by a factor of two in the rest."}, "notes": ["r²SCAN can give V, Cr or Mn moments that are too large, or that the real metal lacks, and may then make it far too soft. In one test, on ten metals in which a third or more of the atoms were of those elements and had at least 1 μB, three bulk moduli were 24 to 43% below the measured ones, and the rest within 18%.", "The remaining notes are on the crystal's structure and ground state.", "r²SCAN can give a metal moments that are too large, or that the real one lacks, and can choose the wrong order.", "r²SCAN's large moments on V or Mn made several metals' volumes over 5% too large in our tests."], "caution": "The crystal's structure or ground state is in some doubt; see the notes after the results.", "structure": {"cell": {"a": 6.096, "b": 8.533, "c": 4.259}, "sites": [["V", "2a", 0, 0, 0], ["V", "4j", 0, 0.2591, 0.5], ["Mn", "2b", 0.5, 0, 0], ["Mn", "4e", 0.25, 0.25, 0], ["Mn", "4h", 0.2398, 0, 0.5]], "relaxed_in": "r²SCAN", "starting_structure": "a calculated one from the Alexandria database"}, "values": {"log_moment_slope_with_log_volume": 1.11, "hydrostatic_bulk_modulus_GPa": 89.9}, "ground_state": {"method": "r²SCAN", "program": "dft", "energy_above_hull_meV_per_atom": 5, "magnetic_order": "ferrimagnetic", "kind_of_order_is_decided_in_this_method": false}, "notes_on_the_results": {"notes": ["With 2% less and more volume (steps of 0.02 in ln V), and the shape and atoms relaxed, in the same magnetic order, the pressure changes by +1.86 and −1.74 GPa, which is a bulk modulus of 89.9 GPa. Each 1% of volume changes a by 0.30%, b by 0.35% and c by 0.35%.", "The integral of the spin density's size, which is 3.10 μB per atom, changes by −2.29% when squeezed and by +2.16% when stretched, so d ln m/d ln V is 1.11. The net moment changes by −0.014 and +0.006 μB per formula unit.", "The remaining notes are on the crystal's structure and ground state.", "The magnetic order is undecided, since the lowest states are too close to rank with confidence.", "In its magnetic order, a distortion shifts atoms by up to 0.04 Å, which is averaged out in the structure that is given."]}, "run_times": {"this_property": ["r²SCAN relaxation in a fixed cell, 8 runs (16 atoms, 384 k-points, spin-polarised): from 41 s (1 step) to 1.7 min (5 steps) on 16 vCPUs (Intel Xeon), summing to 9.2 min."]}}